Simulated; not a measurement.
{"title": "GeH₂* → Ge* + H₂(g), bridging the two atoms of one dimer (Si and Si) on Si(001)-2×1", "sort": "elimination from an adsorbed fragment", "process": "epitaxy on Si from the vapour, or its doping, pretreatment or contamination", "equation": "GeH₂* → Ge* + H₂(g)", "surface": "Si(001)-2×1: rows of dimers, eight to a cell. It is clean but for the reacting site. The site is the two atoms of one dimer (Si and Si), which the group bridges. In the equation, * marks a group on the surface.", "series": [{"series": "elimination from an adsorbed fragment, as the reaction changes (crystal: Si; face: (001)-2×1; cover of the other sites: none; bridging the two atoms of one dimer (Si and Si))", "what_changes": "the reaction", "here": "GeH₂* → Ge* + H₂(g)"}, {"series": "elimination from an adsorbed fragment, as the crystal changes (reaction: GeH₂* → Ge* + H₂(g); face: (001)-2×1; cover of the other sites: none; site: the two atoms of one dimer, bridged)", "what_changes": "the crystal", "here": "Si, bridging the two atoms of one dimer (Si and Si)"}, {"series": "elimination from an adsorbed fragment, as the cover of the other sites changes (reaction: GeH₂* → Ge* + H₂(g); crystal: Si; face: (001)-2×1; bridging the two atoms of one dimer (Si and Si))", "what_changes": "the cover of the other sites", "here": "none"}, {"series": "elimination from an adsorbed fragment, as the site changes (reaction: GeH₂* → Ge* + H₂(g); crystal: Si; face: (001)-2×1; cover of the other sites: none)", "what_changes": "the site", "here": "bridging the two atoms of one dimer (Si and Si)"}, {"series": "elimination from an adsorbed fragment, as the top layers change (reaction: GeH₂* → Ge* + H₂(g); crystal: Si; face: (001)-2×1; cover of the other sites: none; site: the two atoms of one dimer, bridged)", "what_changes": "the top layers", "here": "the crystal's own, bridging the two atoms of one dimer (Si and Si)"}], "method": {"slab": "The slab has 7 atomic layers, and was built at the bulk's r²SCAN+rVV10 lattice constants. Its lowest two layers are held, as is the underside's ending of H. The top's reconstruction and cover were chosen, and weren't tested against others. For this record DFT relaxed all but the 64 held atoms of the slab's 147 (GeSi₁₁₂H₃₄), in a periodic cell of 15.37 by 15.37 Å at 90° (2.36 nm²) that is 25 Å high.", "dft": "Plane-wave PAW DFT in our DFT code, with a cutoff of 510 eV (around which the plane waves fade out), the single k-point (0.25, 0.25), Gaussian smearing of 0.02 eV and a dipole correction. Each gas is one molecule in a box, at the same cutoff. Structures were converged on r²SCAN+rVV10's own forces, to 0.03 eV/Å unless a doubt says otherwise, by our optimiser, in which a learned potential only chooses the next point. Each energy is then a single point with a search for lower electronic states, magnetic ones included. The values in HSE06-D3(BJ), rev-vdW-DF2 and RPBE are such single points on r²SCAN+rVV10's structures, and not those methods' own minima or saddles. RPBE has no dispersion term, so can put a state that dispersion binds, as it does a large adsorbed molecule, far too high.", "search": "Paths were searched with the potential PET-MAD (PET-MAD-S 1.6, learned from r²SCAN without spin), with D3(BJ) added. From 2 choices of reacting atoms it relaxed 317 poses with the bonds half made, tried to climb from 35 of them to saddles, and drove the bonds from 30 other starts, and found 49 paths, repeats included. 4 of the lowest paths were then tried in DFT. A path, or another reaction altogether, may exist.", "zero_point_terms": "They are harmonic, from the vibrations of 5 atoms at and around the reacting bonds, with all the others held. Each is for r²SCAN+rVV10's own states, and needn't suit a method whose value is between others.", "warnings": "The optimiser's points go through the program's interface for dynamics, which can warn of a trajectory's energy whenever the search jumps to an unrelated structure. A real change of electronic state at a given structure shows against its single point, and is then listed as a doubt."}, "known_errors": ["This sort of step hasn't been checked against measurements. Where 17 of our saddles' energies from the gas were set against experiments, mostly for small molecules on silicon and metals, r²SCAN+rVV10 was off by 0.38 eV on average (70% of their mean size), and too low in 16. On the same structures the error was 0.30 eV (55%) in rev-vdW-DF2, 0.28 eV (51%) in RPBE.", "In 94 random steps of this kind, a second search with two to four times the tries found a path more than 0.1 eV lower, or one with no barrier, in 6, where barriers averaged 1.0 eV. Six slower ones hadn't ended, and neither search can find a mechanism that wasn't among its routes.", "On our structures, mostly of non-metals, VASP's single points repeated 133 of r²SCAN+rVV10's barriers to 0.008 eV on average (1% of their mean size), and 159 reaction energies to 0.012 eV (1%). A finer k-mesh moved such values by under 0.01 eV on average (under 1%), and by 0.17 eV at most.", "Energies are electronic ones, extrapolated to no smearing, with no zero-point, thermal or entropy terms and no spin–orbit coupling. They hold for this slab and coverage, and the slab's size wasn't varied for this case."], "reacting_bonds": {"where_the_product's_search_began": "the group's H leaves with one of its own H atoms", "bonds_to_form": ["H147–H146"], "bonds_to_break": ["Ge145–H147", "Ge145–H146"]}, "outcome": "No path for this step was found, so the barrier is unknown. One search ended thus: “The search hadn't ended after 540 DFT calculations.” The product is the lowest that a separate search with the potential found, relaxed by DFT.", "values": [{"quantity": "barrier", "definition": "No path was found.", "eV": null}, {"quantity": "reaction energy", "definition": "The energy of the products apart less that of the surface before the step. It's negative where the step releases energy. The surface after is the lowest of 2 relaxed forms.", "eV": {"r²SCAN+rVV10": 1.0, "HSE06-D3(BJ)": 0.98, "rev-vdW-DF2": 0.62, "RPBE": 0.56}, "agreement": "The slab's 3 methods with dispersion agree on the sign, and span 0.38 eV, or 38% of r²SCAN+rVV10's value. RPBE, without dispersion, has the same sign as r²SCAN+rVV10.", "zero_point_term_to_add_eV": {"r²SCAN+rVV10": -0.14}}], "notes": ["HSE06-D3(BJ)'s values are less sure, since the program warned of the surface before the step and the surface after the step (dispersion reference change)."], "states": {"about": "All of these are r²SCAN+rVV10's, unless a key names another method. An atom's number is its place in the cell, and a bonded neighbour is any atom within about 1.3 times the sum of the covalent radii, which at a saddle can be a mere contact. Energies count from the surface before the step, with any arriving gas far away. Stiff vibrations are the harmonic ones above 1300 cm⁻¹, of the atoms around the reacting bonds alone. Bader's charges are left out where their basins were doubtful, and on a slab with covalent bonds between like atoms, where their signs can mislead. Löwdin's are on another scale, and are too positive by the electrons that their orbitals miss, as their mean shows. A slab's gap and edges are those of the whole thin slab at its k-points, surface states and underside included, so they aren't the material's own. Those points omit Γ, so they can overstate even the slab's gap, and serve only to compare states. Where a molecule has no bound empty level, its LUMO is a state of its box. The dipole is the whole cell's, and is positive where its positive end is on top.", "in_order": [{"state": "the surface before the step", "is": "a minimum", "energy_eV": 0.0, "lengths_Å": {"H147–H146": 2.54, "Ge145–H147": 1.52, "Ge145–H146": 1.52}, "stiff_vibrations_per_cm": [2111, 2142], "bonded_neighbours_Å": {"Ge145": "H147 1.52, H146 1.52, Si11 2.38, Si12 2.38", "H146": "Ge145 1.52", "H147": "Ge145 1.52"}, "loewdin_charges_e": {"Ge145": 0.2, "H146": 0.0, "H147": 0.0, "mean of all atoms": 0.04}, "gap_eV": {"r²SCAN+rVV10": 0.63, "HSE06-D3(BJ)": 1.01}, "band_edges_from_the_vacuum_eV": {"r²SCAN+rVV10": {"highest_filled": -5.22, "lowest_empty": -4.6}, "HSE06-D3(BJ)": {"highest_filled": -5.4, "lowest_empty": -4.39}}, "dipole_e_Å": -0.15}, {"state": "the surface after the step", "is": "a minimum", "bonded_neighbours_Å": {"Ge145": "Si11 2.37, Si12 2.38"}, "loewdin_charges_e": {"Ge145": 0.12, "mean of all atoms": 0.04}, "gap_eV": {"r²SCAN+rVV10": 0.45, "HSE06-D3(BJ)": 0.79}, "band_edges_from_the_vacuum_eV": {"r²SCAN+rVV10": {"highest_filled": -5.05, "lowest_empty": -4.6}, "HSE06-D3(BJ)": {"highest_filled": -5.17, "lowest_empty": -4.38}}, "dipole_e_Å": -0.19}, {"state": "the leaving gas", "is": "a molecule of H₂", "lengths_Å": {"H147–H146": 0.74}, "stiff_vibrations_per_cm": [4431], "bonded_neighbours_Å": {"H146": "H147 0.74", "H147": "H146 0.74"}, "loewdin_charges_e": {"H146": 0.04, "H147": 0.04, "mean of all atoms": 0.04}, "homo_lumo_gap_eV": {"r²SCAN+rVV10": 10.91, "HSE06-D3(BJ)": 11.49}}]}, "structures": {"about": "Positions in Å of the reacting groups and the atoms that hold them, with the vacuum along +z. The slab is periodic in its plane, so two bonded atoms may be printed a cell apart. The minima and saddles are r²SCAN+rVV10's.", "the surface before the step": "Si11 8.47 7.69 14.91; Si12 10.88 7.69 14.87; Ge145 9.71 7.69 16.94; H146 9.66 8.96 17.78; H147 9.66 6.42 17.78", "the surface after the step": "Si11 8.29 7.67 14.96; Si12 10.88 7.68 15.02; Ge145 9.54 6.64 16.70"}, "run_times": ["relaxations with the learned potential PET-MAD and D3(BJ) (147 atoms): 29 s on 8 vCPUs (AMD EPYC).", "r²SCAN+rVV10 relaxation in our DFT code, with the learned potential PET-MAD choosing the steps, 5 runs (145 to 147 atoms): 73 to 265 s each on 16 vCPUs (AMD EPYC, Intel Xeon).", "r²SCAN+rVV10 single point in our DFT code, with a search for lower electronic states, 6 runs (145 to 147 atoms): 234 to 401 s each on 16 vCPUs (AMD EPYC, Intel Xeon).", "search for the step's paths with the learned potential PET-MAD and D3(BJ), 2 runs (147 atoms): 4,046 to 5,430 s each on 16 vCPUs (AMD EPYC).", "r²SCAN+rVV10 search for saddles and their ends in our DFT code, with the learned potential PET-MAD choosing the steps, 2 runs (147 atoms): 9,173 to 11,845 s each on 16 vCPUs (AMD EPYC).", "search for the lowest product with the learned potential PET-MAD and D3(BJ) (147 atoms): 278 s on 16 vCPUs (AMD EPYC).", "r²SCAN+rVV10 relaxation of a molecule in our DFT code, with the learned potential PET-MAD choosing the steps (2 atoms): 23 s on 8 vCPUs (AMD EPYC).", "r²SCAN+rVV10 single point of a molecule in our DFT code, with a search for lower electronic states (2 atoms): 38 s on 8 vCPUs (Intel Xeon).", "rev-vdW-DF2 single point of a molecule in our DFT code, with a search for lower electronic states (2 atoms): 15 s on 8 vCPUs (AMD EPYC).", "RPBE single point of a molecule in our DFT code, with a search for lower electronic states (2 atoms): 9 s on 8 vCPUs (AMD EPYC).", "HSE06-D3(BJ) single point of a molecule in our DFT code, with a search for lower electronic states (2 atoms): 12 s on 8 vCPUs (Intel Xeon).", "rev-vdW-DF2 single point in our DFT code, with a search for lower electronic states, 2 runs (145 to 147 atoms): 71 to 125 s each on 16 vCPUs (AMD EPYC).", "RPBE single point in our DFT code, with a search for lower electronic states, 2 runs (145 to 147 atoms): 82 to 91 s each on 16 vCPUs (AMD EPYC, Intel Xeon).", "HSE06-D3(BJ) single point in our DFT code, with a search for lower electronic states, 2 runs (145 to 147 atoms): 18 to 19 s each on one H200.", "r²SCAN+rVV10 force constants by finite differences in our DFT code, 2 runs (145 to 147 atoms): 429 to 470 s each on 16 vCPUs (AMD EPYC, Intel Xeon).", "r²SCAN+rVV10 force constants by finite differences in our DFT code (2 atoms): 30 s on 8 vCPUs (AMD EPYC)."]}